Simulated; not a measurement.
{"formula": "Mg2GaPN4", "space_group": "Pmn2_1", "property": "point defect", "of": {"defect": "Mg on Ga's site"}, "method": {"name": "r²SCAN supercell at one k-point, searched from several starting structures in PBEsol, relaxed in VASP, given its energies by single points in our DFT code, corrected for its size, and set against HSE06's band edges", "program": "VASP 6.6.1 for the supercells' structures, with our DFT code for their energies, our DFT code for the band edges and the permittivity, and pydefect 0.10.1 for the correction", "known_error": "This sort of defect wasn't checked systematically, but donors' levels deeper than 0.1 eV were 0.4 eV from measured ones on average, and anion vacancies' 0.6 eV, and localised holes were up to 0.8 eV too deep; formation energies were 0.5 eV off for Schottky and Frenkel pairs, nearly all in halides, and a like calculation of neutral oxygen vacancies was 0.8 eV off. All those tests but the oxygen vacancies' had VASP's energies for the supercells, and not our DFT code's. The cells weren't relaxed again in our DFT code, which would usually change the energies only slightly."}, "notes": ["Charges from +1 to −1 were calculated, in a supercell of 64 atoms whose images lie 9.8 Å apart. There, at one mean-value k-point, away from Γ, VASP relaxed nine defect structures with PBEsol, and then, with r²SCAN, the best at each charge that the defect held. A relaxation stops, often at its first step in the second functional, once it is predicted to gain under 4 meV more in the first or 8 meV in the second, and that gain is counted. One that runs out of steps may have up to 50 meV left. The size correction (after Kumagai and Oba) uses a static permittivity of 7.3 to 9.7 by axis.", "The remaining notes are on the crystal's structure and ground state.", "The gap in r²SCAN is typically 20 to 30% too narrow, by our tests."], "caution": "Some of these results are doubtful; see the notes after them.", "structure": {"cell": {"a": 6.144, "b": 5.633, "c": 5.075}, "sites": [["Mg", "4b", 0.2479, 0.171, 0], ["Ga", "2a", 0, 0.3542, 0.4933], ["P", "2a", 0, 0.6644, 0.9904], ["N", "2a", 0, 0.3924, 0.1112], ["N", "2a", 0, 0.6553, 0.667], ["N", "4b", 0.2226, 0.8126, 0.089]], "relaxed_in": "r²SCAN", "starting_structure": "a calculated one from the Alexandria database"}, "values": {"host_band_gap_eV": 4.05, "stable_charges": [0, -1], "further_charges_may_be_stable": true, "transition_levels": [{"charges": "0/-1", "above_valence_band_eV": 0.85, "below_conduction_band_eV": 3.19, "kind": "hole localised at the defect"}], "formation_energy_with_fermi_level_at_valence_band_top_eV": {"0": 1.26, "-1": 2.12}, "formation_energy_with_fermi_level_in_mid_gap_eV": 0.1, "growth_for_these_energies": {"favours_the_defect": "most", "chemical_potentials_from_elements_at_0_K_eV": {"Mg": -0.85, "Ga": -0.28}, "in_equilibrium_with": ["the phases into which the crystal would decompose, in its place", "N₂ gas at 1000 K and 1 bar", "solid GaN from the Materials Project", "solid Mg₃N₂ from the Materials Project"]}, "opposite_growth": {"chemical_potentials_from_elements_at_0_K_eV": {"Mg": -1.44, "Ga": -0.28}, "in_equilibrium_with": ["the phases into which the crystal would decompose, in its place", "N₂ gas at 1000 K and 1 bar", "solid GaN from the Materials Project", "solid Mg₂PN₃ from the Materials Project", "solid GaP from the Materials Project"], "adds_to_formation_energy_eV": 0.59}, "unpaired_electrons": {"0": 1, "-1": 0}}, "ground_state": {"method": "r²SCAN", "program": "our DFT code", "energy_above_hull_meV_per_atom": 34, "magnetic_order": "none"}, "notes_on_the_results": {"notes": ["Aligned by the mean electrostatic potential, HSE06's valence-band top lies 0.68 eV below r²SCAN's, and its conduction-band bottom 0.24 eV above r²SCAN's, whose gap is 3.13 eV with the supercell's settings. Unless it is said below, a deep level stays put while those edges move, so its depth changes by that edge's shift.", "The formation energies and levels are from single points in our DFT code with r²SCAN, at the same k-point, on the structures that VASP relaxed: the perfect cell's and the defect's at charges of +1, 0 and −1, and also as the trapped hole distorts it. The elements' energies are our DFT code's too, as the chemical potentials are. The structures, the spins, the orbitals that decide which states count and the relaxation that follows a capture are VASP's. So are r²SCAN's own gap and band edges above, and the energy by which the perfect crystal traps a carrier, which therefore compares only roughly with the energies here.", "At the level (0/−1) the hole is localised on a single N (one with 3 Mg and 1 P neighbours). Its energy is taken from the orbital that it empties, in the distorted cell with that orbital filled, since r²SCAN would spread it out, and moves with the valence-band top from r²SCAN to HSE06. In our tests holes that spread this far over their neighbours came out 0.2 to 0.3 eV too deep in a cell of the usual size. It isn't known whether the defect can turn positive, since no starting structure put a second hole into the first one's distortion.", "At a charge of −1, it has 4 N at 2.00 to 2.10 Å, where Ga had 4 N at 1.91 to 2.01 Å. At a charge of 0 the defect has the localised hole. 49% of its orbital is on one N, with 30% in all on four more N nearby. The first N's bond to P, of 1.60 Å, lengthens by 0.04 Å, and its 3 bonds to Mg, of 1.99 Å, lengthen by 0.07 Å.", "These energies put the crystal 34 meV per atom above its competing phases of other formulas, so it is taken as level with them, which narrows the chemical potentials' range or fixes them.", "The following capture's numbers are only for information, and aren't settled, since the carrier is loosely trapped, and in GaN such a one's emission came out 0.8 eV too low. At a charge of 0 the defect can capture an electron from the conduction-band bottom, which frees 3.19 eV. The atoms then move, by 1.0 amu^½ Å in mass-weighted distance, and give 0.59 eV to phonons, so the emission peaks at 2.61 eV. Of that relaxation, 0.22 eV is the correction for the cell's size, mostly for the ions' polarisation beyond it. The motion and its forces are only those within the cell. By the forces that set off that motion, the phonons' mean energy is 82 meV, and so the Huang–Rhys factor is 7.1. That makes the band 0.52 eV wide at half its height in the cold, and 0.54 eV at 300 K. The two states' parabolas cross 2.9 eV up, which is the classical barrier to capture without light. Any error in HSE06's gap passes into these energies.", "By this method a hole also traps itself in the perfect crystal, by perhaps 0.16 eV, so no more than the rest of its depth binds it to the defect.", "N₂ is taken as no richer than at 1000 K and 1 bar, and all else is at 0 K. With the Fermi level less than 1.93 eV below the conduction-band bottom its energy is below zero, so it would form until it had pushed the Fermi level back.", "Only the nearest neighbours are listed, so longer bonds may be left out. HSE06 often makes so wide a gap too narrow, by a few tenths of an eV or, in the widest, by over 2 eV, so levels may lie further from one edge or both than is given, and one just inside the true gap may be missed. The edges' error also passes into the formation energies of charged states, and of those with a shallow or localised carrier."]}, "run_times": {"this_property": ["Our DFT code, r²SCAN single point, 6 runs: from 13 s (64 atoms, 1 k-point, charged cell) to 29 s (64 atoms, 1 k-point, spin-polarised) on 4 vCPUs (Intel Xeon), summing to 1.9 min.", "Our DFT code, HSE06 single point with band energies (16 atoms, 36 k-points, bands at 1 k-point): 40 s on 16 vCPUs (AMD EPYC).", "Our DFT code, r²SCAN single point with band energies, 2 runs (16 atoms, 108 k-points): 10 s (bands at 4 k-points) and 19 s (bands at 14 k-points) on 4 vCPUs (Intel Xeon).", "Our DFT code, r²SCAN DFPT Γ-point phonons, permittivity and Born charges with their ground state (16 atoms, 54 k-points, further k-points of its own for the field's response): 47 s on 16 vCPUs (AMD EPYC).", "pydefect, finite-size charge corrections, 16 runs: 2 to 4 s each on 4 vCPUs (AMD EPYC), summing to 42 s.", "Its runs, timed or not, include those on the perfect crystal, and any on an element, but not those behind its hull of competing phases."]}}